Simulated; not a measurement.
{"formula": "AsTe5", "space_group": "Cmmm", "property": "relaxed structure and formation energy", "method": {"name": "r²SCAN+rVV10", "program": "dft", "known_error": "On compounds with a large volume per atom in our tests, it missed measured formation enthalpies by 0.06 eV per atom and volumes by 1.7% on average. Its competing phases and elements may have used one too. Put on one zero, their energies agreed within 0.13 meV per atom in nine of ten, but about one magnetic run in fifty ended in another state."}, "notes": ["The values with spin–orbit coupling rest on a further run, with no atom moved. All the others leave it out.", "The hull is built from a list of measured and predicted phases of these elements, in the same method. Most of those were relaxed by a learned potential and then loosely by DFT, which in a few left the potential's cell as it was.", "The states at the Fermi level are averaged over about 0.1 eV.", "A label such as Te1 counts that element's sites, in the structure's order.", "The formation energy is relative to grey As and trigonal Te.", "Our list of phases has no other structure of this formula, so none was compared."], "structure": {"cell": {"a": 4.155, "b": 14.37, "c": 6.055}, "sites": [["As", "2a", 0, 0, 0], ["Te", "2d", 0, 0, 0.5], ["Te", "4i", 0, 0.3564, 0], ["Te", "4j", 0, 0.3315, 0.5]], "relaxed_in": "r²SCAN+rVV10", "before_relaxation": {"source": "a calculated one from the Alexandria database", "space_group": "Cmmm", "cell": {"a": 4.255, "b": 14.361, "c": 6.091}, "sites": [["As", "2a", 0, 0, 0], ["Te", "2d", 0, 0, 0.5], ["Te", "4i", 0, 0.3552, 0], ["Te", "4j", 0, 0.3318, 0.5]]}}, "values": {"formation_energy_eV_per_atom": 0.081, "energy_above_hull_meV_per_atom": 84, "cohesive_energy_eV_per_atom": 2.52, "band_gap_eV": 0.0, "states_at_fermi_level_per_eV_per_atom": 0.49, "unenhanced_sommerfeld_coefficient_mJ_per_K2_per_mol_of_atoms": 1.16, "density_g_per_cm3": 6.55, "volume_Å3_per_atom": 30.13, "magnetic_order": "none", "formation_energy_with_spin_orbit_eV_per_atom": 0.079, "band_gap_with_spin_orbit_eV": 0.0, "states_at_fermi_level_with_spin_orbit_per_eV_per_atom": 0.44, "dimensions_of_bonding": 3, "is_polar": false, "nearest_neighbours_Å": {"As–Te": 2.93, "Te–Te": 3.05}, "neighbours": {"As": "6 Te (4 at 2.93 and 2 at 3.03 Å)", "Te1": "2 As at 3.03 Å and 4 Te at 3.19 Å", "Te2": "2 As at 2.93 Å and 2 Te at 3.05 Å", "Te3": "6 Te (2 at 3.05, 2 at 3.13 and 2 at 3.19 Å)"}, "lowest_mixture_of_other_formulas": [{"formula": "Te", "share_of_atoms": 0.583}, {"formula": "As2Te3", "space_group": "C2/m", "share_of_atoms": 0.417, "formation_energy_eV_per_atom": -0.007, "structure_is_from": "the Materials Project"}], "energy_above_that_mixture_meV_per_atom": 84}, "notes_on_the_results": {"notes": ["DFT reaches this structure both by itself and after a learned potential has taken the relaxation's first steps. No distortion of lower symmetry was looked for, except any that an order of spins or orbitals brings, so the crystal may be unstable against one.", "No moments survive from a start with parallel spins."]}, "run_times": {"relaxation_and_ground_state": ["The learned potential PET-MAD, first guess at the structure, which DFT may not use (6 atoms): 13 s on 4 vCPUs (AMD EPYC).", "r²SCAN+rVV10 single point, 5 runs (6 atoms): from 8 s (48 k-points, spin-polarised) to 19 s (200 k-points, spin-polarised, light settings) on 4 vCPUs (Intel Xeon), summing to 67 s.", "r²SCAN+rVV10 relaxation, 3 runs (6 atoms): from 11 s (120 k-points, 5 steps) to 21 s (200 k-points, 14 steps) on 4 vCPUs, summing to 47 s.", "r²SCAN+rVV10 single point with band energies (6 atoms, 240 k-points, bands at 244 k-points): 31 s on 4 vCPUs (Intel Xeon Platinum 8488C).", "r²SCAN+rVV10 single point with density of states (6 atoms, 135 k-points, 1,080-point k-mesh for the density of states): 15 s on 4 vCPUs (Intel Xeon 6975P-C).", "r²SCAN+rVV10+SOC single point with density of states (6 atoms, 135 k-points, 1,080-point k-mesh for the density of states): 16 s on 16 vCPUs (AMD EPYC).", "Together these used 16 vCPU-minutes."]}}